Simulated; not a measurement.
{"material": "amorphous Si₆₄C₂₀H₈N₈ at 2.580 g/cm³", "nominal_atomic_percent": {"C": 20.0, "H": 8.0, "N": 8.0, "Si": 64.0}, "how_its_cells_were_made": "Learned potentials (NEPs) cooled 6 melts of about 106 atoms (starting temperature 3100 to 3600 K) at 6.9 to 28 K/ps, at the stated density. Of several coolings of each, the amorphous one of lowest energy was annealed by the learned potential PET-MAD. The amorphous ones were 1 from NEP89 and 3 from the NEP fitted to PBEsol. VASP, in r²SCAN+rVV10 without spin, then relaxed each glass's atoms at 0 K. Springs hindered gas molecules from forming while it was hot. The density is an input. So fast a quench leaves far more dangling bonds than a real film has, and the composition may really crystallise or unmix.", "cell": "Number 2 of 4. One cell's values scatter about the glass's.", "atoms_in_the_cell": {"C": 21, "H": 9, "N": 9, "Si": 69}, "structure": {"method": "A learned potential's quench, last relaxed in r²SCAN+rVV10 by our DFT code.", "cubic_cell_side_angstrom": 11.438, "positions_angstrom": {"C": [[3.67, 3.94, 5.39], [9.23, 10.6, 7.52], [4.49, 9.23, 5.83], [5.89, 8.1, 0.53], [7.59, 8.89, 5.55], [6.24, 11.09, 7.59], [2.43, 10.77, 3.91], [1.04, 7.99, 3.53], [7.7, 6.08, 10.21], [8.67, 10.07, 2.62], [4.69, 0.87, 5.16], [9.27, 7.38, 7.76], [7.49, 4.88, 7.45], [6.71, 3.29, 4.91], [6.23, 7.79, 7.99], [5.92, 1.69, 2.57], [5.0, 4.61, 2.71], [7.7, 0.36, 4.96], [4.64, 5.22, 8.0], [5.64, 10.09, 3.21], [5.74, 6.32, 5.32]], "H": [[10.06, 7.39, 10.84], [2.82, 3.13, 7.91], [9.33, 11.35, 10.23], [11.27, 2.29, 2.36], [7.61, 5.51, 2.3], [7.64, 0.23, 9.91], [2.29, 6.16, 7.48], [3.72, 2.61, 1.16], [4.53, 2.95, 9.97]], "N": [[8.1, 1.98, 7.3], [10.7, 8.8, 5.67], [5.36, 2.58, 7.43], [2.96, 8.62, 0.17], [8.14, 8.97, 9.9], [8.72, 6.15, 5.12], [10.36, 4.64, 6.91], [7.19, 7.65, 3.07], [4.35, 7.47, 3.14]], "Si": [[9.63, 5.13, 3.99], [5.8, 2.68, 9.22], [4.4, 5.83, 9.66], [4.56, 9.02, 11.03], [3.04, 0.07, 8.26], [6.18, 9.28, 6.79], [10.81, 0.22, 7.33], [5.98, 6.06, 7.17], [1.29, 5.83, 8.54], [11.08, 7.47, 8.49], [1.13, 10.29, 7.91], [8.79, 1.54, 0.47], [1.31, 9.75, 2.87], [11.26, 4.13, 8.34], [11.23, 4.06, 5.5], [9.92, 6.38, 1.99], [7.1, 3.18, 6.72], [3.41, 9.32, 7.42], [0.69, 8.34, 6.59], [10.91, 1.19, 1.38], [3.48, 2.24, 4.56], [2.64, 0.19, 10.63], [10.34, 10.89, 2.91], [0.11, 9.33, 9.84], [5.33, 4.6, 4.57], [1.64, 9.75, 0.29], [2.36, 5.38, 10.5], [9.2, 8.93, 6.57], [4.42, 2.81, 2.47], [9.01, 5.73, 6.8], [7.59, 8.92, 0.12], [10.68, 4.36, 10.68], [3.77, 5.98, 2.33], [6.26, 0.35, 9.41], [0.94, 1.71, 11.01], [7.43, 10.16, 4.1], [4.9, 0.85, 6.99], [1.97, 4.76, 4.95], [0.76, 6.83, 2.07], [10.71, 8.52, 3.99], [7.86, 0.36, 6.88], [2.54, 7.01, 0.61], [4.28, 7.52, 4.92], [4.82, 11.29, 11.22], [5.8, 11.43, 1.87], [9.27, 1.14, 4.27], [6.11, 6.28, 11.27], [3.98, 3.78, 7.23], [4.59, 8.03, 8.96], [1.25, 3.86, 0.4], [11.08, 1.89, 8.97], [5.69, 8.32, 2.44], [9.35, 6.11, 11.18], [7.31, 2.7, 1.75], [4.24, 10.57, 4.45], [7.55, 4.38, 9.27], [7.88, 10.94, 1.11], [8.29, 3.26, 3.76], [1.69, 0.84, 4.52], [1.7, 4.8, 2.61], [6.28, 1.51, 4.42], [9.16, 2.75, 9.97], [7.83, 7.54, 8.96], [11.16, 1.64, 5.48], [9.35, 10.15, 9.38], [6.49, 4.83, 1.6], [8.6, 8.24, 2.16], [1.95, 7.17, 4.99], [7.34, 7.18, 4.74]]}}, "density": {"method": "It's an input.", "g_per_cm3": 2.58}, "pressure": {"method": "The static pressure at that density, in r²SCAN+rVV10 by our DFT code.", "known_error": "It was within 1.5 GPa of VASP's in 19 films. It depends on the quench, and isn't a prediction of a deposited film's stress.", "gpa": 0.4}, "thermal_conductivity": {"method": "Calculated by the harmonic theory of Allen and Feldman, in r²SCAN+rVV10 without spin, by our plane-wave PAW DFT code. That relaxed the cell's atoms again at its volume, to 0.003 eV/Å, and found its force constants by perturbation theory, at 500 eV and the k-point (¼, ¼, ¼). They were interpolated to 4×4×4 wavevectors, with the long-ranged forces of the Born charges. A mode's diffusivity sums its couplings to the others by the heat flux, and we gave that sum's delta function a Gaussian's standard deviation of 1.4 meV, which is four spacings of the lower half of the modes. The modes have Bose–Einstein statistics, and the structure is frozen at every temperature. Anharmonicity, the long free paths of sound waves, any electrons' heat and a film's interfaces are left out.", "known_error": "It failed its check, and can read far too low. For 17 films of silicon nitride, silicon and carbon at room temperature, it gave a median 0.7 of the measured value, and 0.4 to 1.0 for eight in ten. It told them apart no better than one constant does. Hydrogenated silicon came out at a third of the measured value, and a bulk diamond-like carbon at under a tenth. Three carbon films read 0.8 to 1.5 at room temperature, and 0.4 to 0.9 at 100 K.", "cautions": ["Some of these results are doubtful; see the notes after them."], "at_300_k_w_per_m_k": 0.852, "along_x_y_and_z_at_300_k_w_per_m_k": [0.753, 0.959, 0.845], "by_temperature_w_per_m_k": {"100 K": 0.405, "150 K": 0.592, "200 K": 0.716, "250 K": 0.797, "300 K": 0.852, "400 K": 0.918, "500 K": 0.954, "600 K": 0.975}, "notes_on_the_results": {"cautions": ["In this cell, halving or doubling the Gaussian changes the value at 100 K by 16%."]}}, "dielectric_response": {"method": "Perturbation theory in r²SCAN+rVV10 by our DFT code, on a shifted 2×2×2 mesh, with the ions' part from the harmonic modes at Γ. One soft mode can dominate that part in a cell.", "known_error": "These weren't checked against measurements, and defect levels in a quenched cell's gap can inflate them. In 16 cells the electronic constant was a median 7% above that of a method in VASP, and the static one 11%.", "electronic_dielectric_constant": 12.4, "static_dielectric_constant": 15.7, "mean_born_charges_e": {"C": -2.99, "H": -0.66, "N": -3.35, "Si": 1.43}}, "notes_on_the_results": {"remarks": ["2 of the 6 melts ended with crystallites or stacked layers, and are left out."]}, "run_times": ["r²SCAN+rVV10 relaxation, perturbation theory with a field and Allen–Feldman sums in our DFT code (108 atoms): 740 s on 16 vCPUs (AMD EPYC)."]}